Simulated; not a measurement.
{"formula": "Tl4Sn5S12", "space_group": "P-1", "property": "electric field gradients and quadrupole couplings", "method": {"name": "r²SCAN+rVV10", "program": "dft", "known_error": "In our tests on 74 crystals, 83 quadrupole couplings of various elements lay typically 10% from the measured ones, and within 25% four times in five, though small ones can be far off."}, "notes": ["The gradients are for atoms at rest. Vzz is the tensor's principal value of largest size. A coupling is the size of eQVzz/h, for the isotope's tabulated quadrupole moment Q (Stone, IAEA, INDC(NDS)-0833, 2021). A site's number counts its element's sites in the structure's order.", "Spin–orbit coupling is left out, which can move the gradients at and beside Tl and Sn. In our tests it moved some heavy elements' by next to nothing, and Bi's in Bi₂Se₃ by over half.", "We haven't compared a gradient at Tl1, Tl2, Tl3 and Tl4 with measurement, so the known error doesn't cover it.", "The remaining notes are on the crystal's structure and ground state.", "The gap in r²SCAN+rVV10 is typically 20 to 30% too narrow, by our tests."], "caution": "Some of these results are doubtful; see the notes after them.", "values": {"sites": {"Tl1": {"Vzz_1e21_V_per_m2": -10.3, "asymmetry": 0.2}, "Tl2": {"Vzz_1e21_V_per_m2": -9.62, "asymmetry": 0.72}, "Tl3": {"Vzz_1e21_V_per_m2": 9.13, "asymmetry": 0.82}, "Tl4": {"Vzz_1e21_V_per_m2": -14.0, "asymmetry": 0.46}, "Sn1": {"Vzz_1e21_V_per_m2": 8.5, "asymmetry": 0.71}, "Sn2": {"Vzz_1e21_V_per_m2": 4.72, "asymmetry": 0.83}, "Sn3": {"Vzz_1e21_V_per_m2": 3.81, "asymmetry": 0.65}, "Sn4": {"Vzz_1e21_V_per_m2": 2.84, "asymmetry": 0.95}, "Sn5": {"Vzz_1e21_V_per_m2": 6.86, "asymmetry": 0.54}, "S1": {"Vzz_1e21_V_per_m2": -12.1, "asymmetry": 0.48, "Vzz_axis": "at 88° to its shortest bond (to Sn)", "isotope": "33S", "quadrupole_coupling_size_MHz": 20.4, "highest_NQR_line_MHz": 10.6}, "S2": {"Vzz_1e21_V_per_m2": -10.1, "asymmetry": 0.54, "Vzz_axis": "at 88° to its shortest bond (to Sn)", "isotope": "33S", "quadrupole_coupling_size_MHz": 16.9, "highest_NQR_line_MHz": 8.84}, "S3": {"Vzz_1e21_V_per_m2": -3.7, "asymmetry": 0.5, "Vzz_axis": "at 59° to its shortest bond (to Sn)", "isotope": "33S", "quadrupole_coupling_size_MHz": 6.21, "highest_NQR_line_MHz": 3.23}, "S4": {"Vzz_1e21_V_per_m2": 13.0, "asymmetry": 0.09, "Vzz_axis": "towards a neighbouring Sn", "isotope": "33S", "quadrupole_coupling_size_MHz": 21.8, "highest_NQR_line_MHz": 10.9}, "S5": {"Vzz_1e21_V_per_m2": -10.9, "asymmetry": 0.95, "Vzz_axis": "at 88° to its shortest bond (to Sn)", "isotope": "33S", "quadrupole_coupling_size_MHz": 18.3, "highest_NQR_line_MHz": 10.4}, "S6": {"Vzz_1e21_V_per_m2": 12.7, "asymmetry": 0.88, "Vzz_axis": "at 18° to its shortest bond (to Sn)", "isotope": "33S", "quadrupole_coupling_size_MHz": 21.4, "highest_NQR_line_MHz": 12.0}, "S7": {"Vzz_1e21_V_per_m2": -12.4, "asymmetry": 0.82, "Vzz_axis": "at 88° to its shortest bond (to Sn)", "isotope": "33S", "quadrupole_coupling_size_MHz": 20.7, "highest_NQR_line_MHz": 11.5}, "S8": {"Vzz_1e21_V_per_m2": 11.6, "asymmetry": 0.85, "Vzz_axis": "towards a neighbouring Sn", "isotope": "33S", "quadrupole_coupling_size_MHz": 19.5, "highest_NQR_line_MHz": 10.9}, "S9": {"Vzz_1e21_V_per_m2": -5.63, "asymmetry": 0.35, "Vzz_axis": "at 63° to its shortest bond (to Sn)", "isotope": "33S", "quadrupole_coupling_size_MHz": 9.44, "highest_NQR_line_MHz": 4.82}, "S10": {"Vzz_1e21_V_per_m2": -13.7, "asymmetry": 0.67, "Vzz_axis": "at 89° to its shortest bond (to Sn)", "isotope": "33S", "quadrupole_coupling_size_MHz": 23.0, "highest_NQR_line_MHz": 12.3}, "S11": {"Vzz_1e21_V_per_m2": -9.27, "asymmetry": 0.55, "Vzz_axis": "at 87° to its shortest bond (to Sn)", "isotope": "33S", "quadrupole_coupling_size_MHz": 15.6, "highest_NQR_line_MHz": 8.17}, "S12": {"Vzz_1e21_V_per_m2": -16.2, "asymmetry": 0.67, "Vzz_axis": "at 88° to its shortest bond (to Sn)", "isotope": "33S", "quadrupole_coupling_size_MHz": 27.2, "highest_NQR_line_MHz": 14.6}}}, "structure": {"cell": {"a": 7.348, "b": 9.588, "c": 17.067, "alpha": 104.84, "beta": 89.98, "gamma": 112.2}, "sites": [["Tl", "2i", 0.0861, 0.364, 0.3891], ["Tl", "2i", 0.1241, 0.0174, 0.8525], ["Tl", "2i", 0.1906, 0.7286, 0.2946], ["Tl", "2i", 0.3909, 0.0239, 0.1472], ["Sn", "2i", 0.172, 0.069, 0.5859], ["Sn", "2i", 0.1895, 0.63, 0.9465], ["Sn", "2i", 0.3133, 0.3786, 0.0589], ["Sn", "2i", 0.3872, 0.5345, 0.7281], ["Sn", "2i", 0.4805, 0.1764, 0.4069], ["S", "2i", 0.0269, 0.8177, 0.4772], ["S", "2i", 0.0339, 0.827, 0.984], ["S", "2i", 0.1638, 0.5895, 0.0933], ["S", "2i", 0.1646, 0.0594, 0.3294], ["S", "2i", 0.1939, 0.6685, 0.8016], ["S", "2i", 0.2316, 0.2634, 0.7244], ["S", "2i", 0.2826, 0.3435, 0.2038], ["S", "2i", 0.3113, 0.9342, 0.6724], ["S", "2i", 0.3291, 0.4158, 0.9123], ["S", "2i", 0.3815, 0.5459, 0.5886], ["S", "2i", 0.4582, 0.173, 0.0094], ["S", "2i", 0.4892, 0.7952, 0.4503]], "relaxed_in": "r²SCAN+rVV10", "starting_structure": "a measured one from the Crystallography Open Database"}, "ground_state": {"method": "r²SCAN+rVV10", "program": "dft", "energy_above_hull_meV_per_atom": 15, "magnetic_order": "none"}, "notes_on_the_results": {"notes": ["By Löwdin's projections, S10's p orbital along the axis of Vzz holds 1.77 electrons, and the two across it 1.41 each on average; S12's p orbital along the axis of Vzz holds 1.83 electrons, and the two across it 1.40 each on average; S4's p orbital along the axis of Vzz holds 1.33 electrons, and the two across it 1.65 each on average. These counts move charge from anions to cations, so they compare only between sites with like neighbours, and to about 0.03 electron. In our tests such counts followed large changes of a gradient, but not always those of about 10%.", "Where the asymmetry is near 1, Vzz's sign and axis say little."]}, "run_times": {"this_property": ["r²SCAN+rVV10 single point with electric field gradients (42 atoms, 40 k-points): 34 s on 16 vCPUs (AMD EPYC).", "r²SCAN+rVV10 single point (42 atoms, 40 k-points): 67 s on 16 vCPUs (AMD EPYC).", "Together these used 27 vCPU-minutes."]}}